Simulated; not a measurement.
{"formula": "LaRuZn", "space_group": "P-62m", "property": "plasma frequency and Fermi velocity", "method": {"name": "r²SCAN", "program": "The DFT code and BoltzTraP2 26.3.1", "known_error": "In our tests on 28 metals, its plasma frequencies missed the measured ones by 13% in the median and were mostly too high, most of all in the magnets Fe and FeSn, at 1.7 and 2.6 times the measured."}, "notes": ["BoltzTraP2 interpolated the bands from 252 irreducible k-points. The sums over the Fermi surface are at 300 K, without spin–orbit coupling. The plasma frequency is Drude's, unscreened. All electrons are taken to have one mean free path λ, which isn't calculated. Correlations that make electrons heavier are left out."], "values": {"plasma_frequency_eV": 2.7, "rms_fermi_velocity_1e5_m_per_s": 2.97, "resistivity_times_mean_free_path_1e-16_ohm_m2": 21.7, "lowest_plasma_frequency_eV": 2.17, "highest_plasma_frequency_eV": 3.54, "resistivity_times_mean_free_path_along_best_axis_1e-16_ohm_m2": 13.6, "resistivity_times_mean_free_path_along_worst_axis_1e-16_ohm_m2": 30.8}, "structure": {"cell": {"a": 7.013, "c": 4.227}, "sites": [["La", "3f", 0.4174, 0, 0], ["Ru", "1a", 0, 0, 0], ["Ru", "2d", "1/3", "2/3", 0.5], ["Zn", "3g", 0.7704, 0, 0.5]], "relaxed_in": "r²SCAN", "starting_structure": "a calculated one from the Alexandria database"}, "ground_state": {"method": "r²SCAN", "program": "dft", "energy_above_hull_meV_per_atom": 92, "magnetic_order": "none"}, "notes_on_the_results": {"notes": ["The plasma frequency is 2.17 eV in the ab plane and 3.54 along c, with a root mean square of 2.70. On their own k-mesh, these sums have 0.63 states per eV and atom at the Fermi level.", "The resistivity times λ is 30.8 × 10⁻¹⁶ Ω m² in the ab plane and 13.6 along c, with a harmonic mean of 21.7."]}, "run_times": {"this_property": ["r²SCAN single point with band energies (9 atoms, 324 k-points, bands at 48 k-points): 38 s on 4 vCPUs (Intel Xeon).", "r²SCAN single point with band energies, 4 runs (9 atoms, 324 k-points): from 17 s (bands at 126 k-points) to 30 s (bands at 320 k-points) on 16 vCPUs (Intel Xeon), summing to 89 s.", "BoltzTraP2, band interpolation and Boltzmann transport, 3 runs (9 atoms, 5 bands): from 3 s (126 irreducible k-points) to 4 s (252 irreducible k-points) on 4 vCPUs (AMD EPYC), summing to 11 s.", "Together these used 27 vCPU-minutes."]}}